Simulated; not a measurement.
{"formula": "KPbScCl6", "space_group": "P-31c", "property": "effective masses", "method": {"name": "r²SCAN+rVV10 without spin–orbit coupling or phonons, as the bare bands' conductivity masses, averaged over each edge's carriers at 300 K", "program": "The DFT code and BoltzTraP2 26.3.1"}, "notes": ["A carrier's mass is the harmonic mean over directions.", "The distance to the next band is the least at one k-point, among the states within 0.1 eV of the edge.", "Spin–orbit coupling on its heavy atoms can change the masses markedly.", "Values are capped at 50 mₑ. A heavier mass is only rough, and the interpolation's noise can make it far too light.", "Coordinates of k are in the reciprocal axes of the conventional cell.", "The remaining notes are on the crystal's structure and ground state.", "The gap of a halide in r²SCAN+rVV10 is typically 25 to 35% too narrow, by our tests.", "With spin–orbit coupling a gap in r²SCAN+rVV10 is usually too narrow, so it needn't be nearer the real one than the gap without."], "caution": "Some of these results are doubtful; see the notes after them.", "structure": {"cell": {"a": 7.09, "c": 12.414}, "sites": [["K", "2b", 0, 0, 0], ["Pb", "2c", "1/3", "2/3", 0.25], ["Sc", "2d", "2/3", "1/3", 0.25], ["Cl", "12i", 0.041, 0.3862, 0.6331]], "relaxed_in": "r²SCAN+rVV10", "starting_structure": "a calculated one from the Alexandria database"}, "values": {"electron_mass_mₑ": 40, "electron_masses_by_direction_mₑ": {"in the ab plane": 33, "along c": "over 50"}, "electron_density_of_states_mass_mₑ": 37, "effective_density_of_conduction_states_at_300_K_per_cm3": 5.6e+21, "conduction_bottom_at": "near k = (0.38, −0.19, 0.05)", "distance_to_the_next_conduction_band_eV": 0.0, "hole_mass_mₑ": 11, "hole_masses_by_direction_mₑ": {"in the ab plane": 9.4, "along c": 15}, "hole_density_of_states_mass_mₑ": 16, "effective_density_of_valence_states_at_300_K_per_cm3": 1.6e+21, "valence_top_at": "near k = (0.38, −0.19, 0.05)", "distance_to_the_next_valence_band_eV": 0.0}, "ground_state": {"method": "r²SCAN+rVV10", "program": "dft", "energy_above_hull_meV_per_atom": 28, "magnetic_order": "none"}, "notes_on_the_results": {"notes": ["Electrons, whose edge lies at a point near k = (0.38, −0.19, 0.05): 32.6 mₑ in the ab plane and 76 along c, with a harmonic mean of 40.2. Their density-of-states mass, with all bands and valleys, is 36.6 mₑ. At the edge's own wavevector, the next band lies 0.01 eV higher. Among the states within 0.1 eV of the edge, that vertical distance falls to zero.", "The interpolation failed our checks on a uniform k-mesh of 144 points, so these masses are from one of 320, with any finer points near the band edges."], "on_the_method": {"known_error": "We have no test on bands as narrow as its electrons' and holes', whose masses depend strongly on the functional, and whose real carriers often hop as small polarons."}}, "run_times": {"this_property": ["r²SCAN+rVV10 single point with band energies, 9 runs (18 atoms, 32 k-points): from 7 s (bands at 24 k-points) to 73 s (bands at 320 k-points) on 16 vCPUs, summing to 4.7 min.", "r²SCAN+rVV10 single point with band energies, 2 runs (18 atoms, 32 k-points, bands at 2 k-points): 12 to 14 s each on 4 vCPUs (Intel Xeon).", "BoltzTraP2, band interpolation and Boltzmann transport, 2 runs (18 atoms, 8 bands): 3 s (83 irreducible k-points) and 4 s (275 irreducible k-points) on 4 vCPUs (AMD EPYC).", "Together these used 77 vCPU-minutes."]}}